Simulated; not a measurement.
{"formula": "ScNi15Ge4", "space_group": "P4/mmm", "property": "orbital make-up of the electronic states", "method": {"name": "r²SCAN, with Löwdin's projections of the states", "program": "our DFT code", "known_error": "In our tests on 61 crystals, our DFT code and VASP agreed within 0.05 eV on a centre and 1 point on a share nine times in ten, but another choice of orbitals often changes a share by 10 to 60% of itself, and typically moves a centre by 0.1 eV, or by 0.3 for an early metal's d and 0.7 for a metal's p."}, "notes": ["Our DFT code projects the states on free atoms' orbitals, made orthogonal by Löwdin's method, and our own script averages over energy, so counts and shares are approximate.", "A shell's centre is the mean energy of the middle 80% of its filled states, over all its element's atoms, and its marks are the means around their 10% and 90% points. Its count includes its share of the bonds, so a formally empty shell has one too.", "Energies are from the Fermi level, and states are counted down to −12 eV, or −17 for Sc 3d, Ge 4s and Ge 4p. A shell may have gaps between its marks, so its centre is a mean and needn't be a level. Weight in a distant band can pull a mark far out, and the centre too.", "Densities of states are of both spins, and are converged to about 5%, except beside narrow peaks and in dips. Those at the Fermi level are averaged over about 0.1 eV, so beside a steep edge they take in its tail.", "The rest of the states lies in shells that aren't named, such as most elements' outer s, or in no orbital, as between the atoms. Most metals' empty p shells aren't projected on, so their neighbours' counts and shares take in part of that weight.", "The d shell of Sc is wide enough to take in part of the neighbours' states, so its weight in the filled states and at the Fermi level can be too high."], "caution": "The crystal's structure or ground state is in some doubt; see the notes after the results.", "values": {"filled_shells": {"Sc 3d": {"electrons_per_atom": 2.1, "centre_eV": -2.6, "lower_mark_eV": -4.4, "upper_mark_eV": -0.9}, "Ni 3d": {"electrons_per_atom": 8.9, "centre_eV": -1.96, "lower_mark_eV": -3.8, "upper_mark_eV": -0.7}, "Ge 4s": {"electrons_per_atom": 1.5, "centre_eV": -9.82, "lower_mark_eV": -11.7, "upper_mark_eV": -3.4}, "Ge 4p": {"electrons_per_atom": 3.0, "centre_eV": -4.97, "lower_mark_eV": -7.3, "upper_mark_eV": -2.3}}, "states_at_the_fermi_level_per_eV_per_atom": 0.6, "mean_states_per_eV_per_atom_in_ranges_from_the_fermi_level": {"−1.5 to 0 eV": 2.01, "−0.3 to 0 eV": 0.88, "0 to 0.3 eV": 0.38, "0 to 1.5 eV": 0.44}, "shares_at_the_fermi_level_percent": {"Ni 3d": 89, "Ge 4p": 4, "Sc 3d": 1, "Ge 4s": 1, "the rest": 5}, "states_at_the_fermi_level_per_eV_per_atom_of_its_element": {"Sc 3d": 0.13, "Ni 3d": 0.71, "Ge 4s": 0.02, "Ge 4p": 0.13}}, "structure": {"cell": {"a": 3.568, "c": 17.73}, "sites": [["Sc", "1a", 0, 0, 0], ["Ni", "1c", 0.5, 0.5, 0], ["Ni", "2e", 0, 0.5, 0.5], ["Ni", "2h", 0.5, 0.5, 0.2056], ["Ni", "2h", 0.5, 0.5, 0.4014], ["Ni", "4i", 0, 0.5, 0.1077], ["Ni", "4i", 0, 0.5, 0.3028], ["Ge", "2g", 0, 0, 0.2039], ["Ge", "2g", 0, 0, 0.4013]], "relaxed_in": "r²SCAN", "starting_structure": "a calculated one from the Alexandria database"}, "ground_state": {"method": "r²SCAN", "program": "our DFT code", "energy_above_hull_meV_per_atom": 20, "magnetic_order": "ferromagnetic", "kind_of_order_is_decided_in_this_method": false}, "notes_on_the_results": {"notes": ["Within 1.5 eV of the Fermi level the density of states, per eV and atom and averaged over about 0.1 eV, is highest (3.39) at −1.25 eV. It stays above half of that from −1.63 to −0.68 eV, which reaches beyond those 1.5 eV. Within 1.5 eV of the Fermi level it is lowest (0.25) at +0.30 eV.", "The remaining notes are on the crystal's structure and ground state.", "The magnetic order is undecided, since the lowest states are too close to rank with confidence. DFT often gives a metal weak moments that the real one lacks, so this one's may not be real."]}, "run_times": {"this_property": ["Our DFT code, r²SCAN single point with density of states (20 atoms, 300 k-points, 1,296-point k-mesh for the density of states, spin-polarised): 4.0 min on 16 vCPUs (Intel Xeon)."]}}